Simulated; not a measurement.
{"formula": "Ir3Zn", "space_group": "C2/m", "property": "optical response and colour of a metal", "method": {"name": "r²SCAN", "program": "dft", "known_error": "In our tests on 21 metals, its reflectance near 633 nm missed the measured one by 4 percentage points in the median, but by 19 to 28 in copper, TiN and AuAl₂, and in an earlier test by 38 in VN."}, "notes": ["The spectrum is that of independent particles, without local fields or spin–orbit coupling. The free electrons' damping isn't calculated, but taken as 0.1 eV. The transitions between bands are smeared by 0.1 eV, and their lifetimes, which would smooth peaks and dips, are left out.", "A reflectance is a flat surface's at normal incidence, and the colour is that of its mirror reflection in daylight. They and ε are means over polarisations. The film is free-standing and has that mean ε, and the sunlight is AM1.5G. The sphere is far smaller than the wavelength, and a value for a range is a mean over photon energy.", "The lowest plasmon is taken as the first energy at which ε₁ rises through zero with an ε₂ under 2, or under 5 if that zero is sharp."], "structure": {"cell": {"a": 8.931, "b": 2.736, "c": 4.662, "beta": 99.48}, "sites": [["Ir", "2a", 0, 0, 0], ["Ir", "4i", 0.2545, 0, 0.7534], ["Zn", "2d", 0, 0.5, 0.5]], "relaxed_in": "r²SCAN", "starting_structure": "a calculated one from the Alexandria database"}, "values": {"unscreened_plasma_energy_of_free_electrons_eV": 5.54, "least_unscreened_plasma_energy_over_polarisations_eV": 3.42, "polarisation_of_plasmon_and_onset": "in the direction in which the crystal conducts best", "lowest_plasmon_eV": null, "interband_onset_eV": null, "reflectance_percent": {"450 nm": 62, "550 nm": 69, "633 nm": 70, "650 nm": 70}, "permittivity_at_633_nm": {"ε1": -10, "ε2": 36}, "interband_ε2": {"0.5 eV": 93, "0.75 eV": 98, "1 eV": 65, "1.25 eV": 50, "1.5 eV": 44, "2 eV": 35, "3 eV": 19, "5 eV": 7.8}, "plasmonic_quality_−ε1/ε2_at_633_nm": 0.29, "colour_CIELAB": {"L*": 86, "a*": -1, "b*": 5, "C*": 5}, "sunlight_absorbed_by_an_opaque_piece_percent": 30, "daylight_through_a_10_nm_film_percent": 13, "width_of_hyperbolic_range_eV": 0.0, "absorption_of_a_small_sphere_in_water_um2_per_um3": {"400 to 700 nm": 10, "700 to 1350 nm": 2.6}, "mean_interband_ε2_from_800_to_2500_nm": 68}, "ground_state": {"method": "r²SCAN", "program": "dft", "energy_above_hull_meV_per_atom": 34, "magnetic_order": "none"}, "notes_on_the_results": {"notes": ["The free electrons' plasma energy is 5.54 eV (7.1 along b, 5.5 nearly perpendicular to the ab plane and 3.4 at 3° from a). The plasmon is given for light polarised in the direction in which the crystal conducts best. That polarisation's ε₁ first rises through zero at 6.78 eV, but with an ε₂ of 4.9 that is too damped to count as a plasmon. With such a loss a zero counts only if its width is under a fifth of its energy, and this one's width is more than that energy. That polarisation has no plasmon up to 24 eV.", "For light polarised in the direction in which the crystal conducts best, the ε₂ of the transitions between bands is already over 1 at 0.3 eV, the lowest energy that is looked at, so no onset is given.", "At 633 nm, by axis, ε is −21 + 28i along b, −15 + 32i perpendicular to the ab plane and 4.2 + 47i along a. Depending on the polarisation, the reflectance runs from 65 to 74%, a contrast of 9 points.", "The absorption of a small sphere of it in water has no strong, clear peak between 0.5 and 5 eV, but rises to 69 μm² per μm³ by 5 eV. The sphere's plasmon needs ε₁ near −3.5 and a small ε₂.", "From 0.33 eV to 2.05 eV, ε₁ is negative for one polarisation and positive for another, and that is the widest of several such stretches. But to count as hyperbolic it has to be larger in size than ε₂ in both, and no such range is 0.05 eV wide. Within that stretch it comes nearest at 0.56 eV, where ε is −102 + 130i along b and 44 + 81i along a.", "The remaining notes are on the crystal's structure and ground state.", "The crystal lies 34 meV per atom above another structure of this formula, one from OQMD in space group Imm2."]}, "run_times": {"this_property": ["r²SCAN single point with independent-particle optics (4 atoms, 1,024 k-points, 67 bands, k·p interpolation between the k-points): 64 s on 4 vCPUs (Intel Xeon)."]}}